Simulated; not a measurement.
{"formula": "KCePuS4", "space_group": "Imma", "property": "band gap", "method": {"name": "HSE06, without phonons or spin–orbit coupling", "program": "dft", "known_error": "We have no test on such magnets, and in our tests on four magnetic dioxides of actinides HSE06 missed the measured gap by 0.3 eV on average."}, "notes": ["HSE06 with spin–orbit coupling isn't set up here for magnets.", "Spin–orbit coupling, which is left out, splits a partly filled f shell, and may change this gap markedly.", "Coordinates of k are in the reciprocal axes of the conventional cell.", "The remaining notes are on the crystal's structure and ground state.", "r²SCAN leaves the 4f electron of trivalent Ce at the Fermi level, which can make an insulator a metal. A partly filled 4f shell has several states in r²SCAN, and a calculation can end in one that is up to 0.1 eV per atom above the lowest.", "A partly filled 5f shell has several states in r²SCAN, and a calculation can end in one that is up to 0.1 eV per atom above the lowest, with another gap and another ranking of the magnetic orders.", "r²SCAN puts the filled 5f levels of plutonium too high and the empty ones too low, which can close a gap, and then makes its magnetic order unreliable.", "r²SCAN+rVV10 can give a metal moments that are too large, or that the real one lacks, and can choose the wrong order."], "caution": "The crystal's structure or ground state is in some doubt; see the notes after the results.", "values": {"band_gap_eV": 0.84, "gap_type": "direct", "valence_top_at": "zone-boundary point k = (0, 0, 1)", "conduction_bottom_at": "zone-boundary point k = (0, 0, 1)", "least_direct_gap_eV": 0.84, "band_gap_with_spin_orbit_eV": null}, "structure": {"cell": {"a": 8.413, "b": 8.504, "c": 11.872}, "sites": [["K", "4e", 0, 0.25, 0.6269], ["Ce", "4a", 0, 0, 0], ["Pu", "4c", 0.25, 0.25, 0.25], ["S", "8h", 0, 0.0431, 0.2341], ["S", "8i", 0.214, 0.25, 0.0203]], "relaxed_in": "r²SCAN+rVV10", "starting_structure": "a calculated one from the Alexandria database"}, "ground_state": {"method": "r²SCAN+rVV10", "program": "dft", "energy_above_hull_meV_per_atom": 88, "band_gap_eV": 0.0, "band_gap_with_spin_orbit_eV": 0.0, "magnetic_order": "ferromagnetic", "kind_of_order_is_decided_in_this_method": false}, "notes_on_the_results": {"notes": ["Both edges belong to the majority spin.", "The valence bands are as high at Γ, to within 0.01 eV.", "The structure was relaxed as a metal's, since r²SCAN+rVV10 leaves it no gap.", "The remaining notes are on the crystal's structure and ground state.", "The ground state's moments on plutonium are the spins alone, without the orbital moments that spin–orbit coupling brings. The real moments on plutonium, and their order, may be quite different, or they may vanish.", "The magnetic order is undecided, since the lowest states are too close to rank with confidence.", "Spin–orbit coupling takes the ground state's density of states at the Fermi level from 1.50 to 1.93 per eV per atom. So large a change may come from a sharp peak, and is then unreliable."]}, "run_times": {"this_property": ["HSE06 single point with band energies, 2 runs (14 atoms, 48 k-points, spin-polarised): 98 min (bands at 4 k-points) and 3.7 h (bands at 5 k-points) on 16 vCPUs (Intel Xeon).", "HSE06 single point with band energies (14 atoms, 48 k-points, bands at 5 k-points, spin-polarised): 78 min on 32 vCPUs (Intel Xeon).", "PBEsol+U single point, 2 runs (14 atoms, 2×2×2 k-mesh, spin-polarised): 36 s to 3.0 min each on 4 vCPUs (Intel Xeon).", "PBEsol+U search for the lowest filling of the orbitals (14 atoms, 2×2×2 k-mesh, spin-polarised, light settings): 6.5 min on 4 vCPUs (Intel Xeon).", "Together these used 128 vCPU-hours."]}}